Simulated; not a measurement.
{"conductor": "RuAl (CsCl type)", "boundary": "Σ3 (112)[1-10] symmetric tilt boundary", "disorientation_deg": 60.0, "guest": "Si in place of Al", "series": ["The resistance that guests add to the Σ3 (112)[1-10] symmetric tilt boundary of RuAl (CsCl type)", "The resistance that Si adds to conductors' grain boundaries"], "method": "Landauer transmission at zero bias between two semi-infinite perfect crystals, from plane-wave PAW DFT in our DFT code, in r²SCAN, PBEsol and LAK (the meta-GGA of Lebeda, Aschebrock and Kümmel), all on one structure. The junction's potential comes from a slab of 78 atoms, with about 15 Å or more of each crystal, k-points that span 38 Å or more, a Gaussian smearing of 0.1 eV and no search for lower electronic states. Each crystal's potential comes from a bulk run of its own. The plane waves fade out smoothly around 450 eV in r²SCAN, 360 eV in PBEsol and 570 eV in LAK. The conductance per area, G, is averaged over the electrons' energies at 300 K, with the atoms at rest, and is summed over 784 inequivalent k-points in r²SCAN, which the program refined. With G₁ and G₂ the perfect crystals' ballistic conductances, the specific resistance is 1/G − (1/G₁ + 1/G₂)/2, a formula that takes the arriving electrons' directions to be randomised. 1 fΩ m² is 10⁻¹⁵ Ω m². Those sizes and methods are of the cell with 4.59 guests per nm². The clean boundary has the same cutoffs, in its own repeat.", "structure_found_by": "The clean boundary is flat, ordered and at 0 K. 1,492 trials on interatomic potentials, ranked by the learned potential PET-MAD, proposed its forms, at the crystal's own composition. r²SCAN relaxed the best in a periodic bicrystal, whose boundaries are about 14 Å apart, and this is the lowest that ended soundly, or the simplest that ties with it. It was then set between two perfect crystals at r²SCAN's lattice, which were held at the offset of that bicrystal's grains, and r²SCAN relaxed the 18 Å between them again, in a slab with about 7 Å or more of each. At 1.15 guests per nm², a learned potential proposed the guest's sites, r²SCAN relaxed 3 of them, and the lowest sound one was taken. Each denser cell starts from that site in a smaller repeat, with no new search, so it needn't be the lowest form at its coverage, and whether it would form wasn't calculated. Every cell was relaxed as a bicrystal with guests at one of its two boundaries, whose grains could part and slide, and then between perfect crystals as the clean one was. The guests are an ordered array, and not a random one. The dilute guest had no moment over 0.1 μB, so no cell has spin.", "tests": "On 15 ordered grain boundaries in 11 conductors, 25 Å of each crystal in the slab changed the resistance by at most 0.5%. Relaxing a region about 10 Å thicker around each of those boundaries changed its resistance by at most 2%. As a second code, SIESTA with TBtrans repeated 200 of our smaller ordered boundaries in PBEsol, on the same structures and by the same formula. Of those, 95 had a guest, and 183 were drawn at random. It gave no result on 2 more. Our DFT code's whole resistance differed from SIESTA's by a median 1.3%, and by at most 20%. In seven null tests, in which the guest was the host's own atom in a shaken supercell, the resistance came within 1.5% of the clean boundary's, and our margin for a real change is twice that. Without the refined run, what the guests add in the main method moved by a median 0.2% of the clean boundary's resistance, and by at most 3%, in 51 cells of 19 cases. A null test at copper's coherent twin was then 3.6% off, so without that run the margin is 7% at a boundary that reflects under a tenth.", "lab_check": "We found no usable measurement of what a known amount of an impurity adds to a boundary's resistance. On elemental metals' clean boundaries this method missed its lab check, as in earlier studies, since real polycrystals resisted up to several times as much.", "the_dilute_site": {"about": "In r²SCAN, PBEsol and RPBE, on r²SCAN's structures, scaled to each method's lattice, at a fixed length and at 0 K. A negative energy favours the boundary over the guest's lowest such site in the bulk. In 20 tests, twice the area moved such an energy by about 0.04 eV on average (3 to 6% of the mean size), and by 0.2 eV at most. The lab check above isn't of these energies.", "sort": "in place of Al", "distance_from_the_boundary's_plane_A": 2.53, "segregation_energy_eV": {"r²SCAN": 0.09, "PBEsol": 0.07, "RPBE": 0.07}}, "by_coverage": [{"guests_per_nm2": 1.15, "guests'_spacing_along_their_rows_and_between_those_A": [9.9, 8.8], "doubts": ["Some of these results are doubtful; see the notes after them."], "results": {"r²SCAN": {"specific_resistance_fOhm_m2": 0.666, "conductance_per_fOhm_m2": 0.7141, "perfect_crystal's_ballistic_conductance_per_fOhm_m2": 1.36, "percent_of_channels_reflected": 47.6, "program's_estimate_of_the_k_sum's_error_in_the_conductance_percent": 0.8}, "PBEsol": {"specific_resistance_fOhm_m2": 0.632, "conductance_per_fOhm_m2": 0.733, "perfect_crystal's_ballistic_conductance_per_fOhm_m2": 1.37, "percent_of_channels_reflected": 46.3, "program's_estimate_of_the_k_sum's_error_in_the_conductance_percent": 0.7}, "LAK": {"specific_resistance_fOhm_m2": 0.707, "conductance_per_fOhm_m2": 0.694, "perfect_crystal's_ballistic_conductance_per_fOhm_m2": 1.36, "percent_of_channels_reflected": 49.1, "program's_estimate_of_the_k_sum's_error_in_the_conductance_percent": 0.8}}, "clean_boundary's_specific_resistance_fOhm_m2": {"r²SCAN": 0.655, "PBEsol": 0.622, "LAK": 0.697}, "added_resistance_fOhm_m2": {"r²SCAN": 0.011, "PBEsol": 0.01, "LAK": 0.01}, "added_as_percent_of_the_clean": {"r²SCAN": 2, "PBEsol": 2, "LAK": 1}, "agreement": "The change is within our margin of 3% in every method.", "in_r²SCAN": {"guest's_neighbours_within_1.25_times_its_shortest_bonds_A": {"Ru": [2.5, 2.5, 2.51, 2.52, 2.53, 2.54, 2.54, 2.58], "Al": [2.95, 2.99, 2.99, 3.05, 3.05]}, "widening_over_the_clean_boundary_A": -0.01, "grains'_slide_from_the_start_A": 0.02, "largest_change_in_a_distance_under_3.5_A_from_the_start_A": 0.01, "guest's_Bader_charge_e": 0.58}, "notes_on_the_results": {"doubts": ["In r²SCAN and PBEsol and LAK this cell or the clean one lacks the second, refined self-consistent run, so their difference is less sure."]}}, {"guests_per_nm2": 2.29, "guests'_spacing_along_their_rows_and_between_those_A": [6.7, 6.5], "doubts": ["Some of these results are doubtful; see the notes after them."], "results": {"r²SCAN": {"specific_resistance_fOhm_m2": 0.673, "conductance_per_fOhm_m2": 0.7123, "perfect_crystal's_ballistic_conductance_per_fOhm_m2": 1.37, "percent_of_channels_reflected": 47.9, "program's_estimate_of_the_k_sum's_error_in_the_conductance_percent": 0.7}, "PBEsol": {"specific_resistance_fOhm_m2": 0.643, "conductance_per_fOhm_m2": 0.7279, "perfect_crystal's_ballistic_conductance_per_fOhm_m2": 1.37, "percent_of_channels_reflected": 46.8, "program's_estimate_of_the_k_sum's_error_in_the_conductance_percent": 0.8}, "LAK": {"specific_resistance_fOhm_m2": 0.712, "conductance_per_fOhm_m2": 0.6921, "perfect_crystal's_ballistic_conductance_per_fOhm_m2": 1.36, "percent_of_channels_reflected": 49.3, "program's_estimate_of_the_k_sum's_error_in_the_conductance_percent": 0.7}}, "clean_boundary's_specific_resistance_fOhm_m2": {"r²SCAN": 0.655, "PBEsol": 0.622, "LAK": 0.697}, "added_resistance_fOhm_m2": {"r²SCAN": 0.017, "PBEsol": 0.021, "LAK": 0.015}, "added_as_percent_of_the_clean": {"r²SCAN": 3, "PBEsol": 3, "LAK": 2}, "agreement": "The change is within our margin of 3% in some of the methods.", "in_r²SCAN": {"guest's_neighbours_within_1.25_times_its_shortest_bonds_A": {"Ru": [2.49, 2.5, 2.5, 2.53, 2.54, 2.54, 2.54, 2.57], "Al": [2.95, 3.01, 3.01, 3.05, 3.05]}, "widening_over_the_clean_boundary_A": -0.03, "grains'_slide_from_the_start_A": 0.07, "largest_change_in_a_distance_under_3.5_A_from_the_start_A": 0.08, "guest's_Bader_charge_e": 0.58}, "notes_on_the_results": {"doubts": ["In r²SCAN and PBEsol and LAK this cell or the clean one lacks the second, refined self-consistent run, so their difference is less sure."]}}, {"guests_per_nm2": 4.59, "guests'_spacing_along_their_rows_and_between_those_A": [4.2, 5.2], "doubts": ["Some of these results are doubtful; see the notes after them."], "results": {"r²SCAN": {"specific_resistance_fOhm_m2": 0.726, "conductance_per_fOhm_m2": 0.686, "perfect_crystal's_ballistic_conductance_per_fOhm_m2": 1.37, "percent_of_channels_reflected": 49.8, "program's_estimate_of_the_k_sum's_error_in_the_conductance_percent": 0.7}, "PBEsol": {"specific_resistance_fOhm_m2": 0.698, "conductance_per_fOhm_m2": 0.6998, "perfect_crystal's_ballistic_conductance_per_fOhm_m2": 1.37, "percent_of_channels_reflected": 48.8, "program's_estimate_of_the_k_sum's_error_in_the_conductance_percent": 0.7}, "LAK": {"specific_resistance_fOhm_m2": 0.761, "conductance_per_fOhm_m2": 0.669, "perfect_crystal's_ballistic_conductance_per_fOhm_m2": 1.36, "percent_of_channels_reflected": 50.9, "program's_estimate_of_the_k_sum's_error_in_the_conductance_percent": 0.7}}, "clean_boundary's_specific_resistance_fOhm_m2": {"r²SCAN": 0.655, "PBEsol": 0.622, "LAK": 0.697}, "added_resistance_fOhm_m2": {"r²SCAN": 0.071, "PBEsol": 0.076, "LAK": 0.065}, "added_as_percent_of_the_clean": {"r²SCAN": 11, "PBEsol": 12, "LAK": 9}, "agreement": "All 3 methods with a value have it raise the resistance, by 9% to 12%.", "in_r²SCAN": {"guest's_neighbours_within_1.25_times_its_shortest_bonds_A": {"Ru": [2.47, 2.52, 2.52, 2.54, 2.55, 2.55, 2.58, 2.59], "Al": [2.94, 3.03, 3.03, 3.03, 3.03]}, "widening_over_the_clean_boundary_A": -0.07, "grains'_slide_from_the_start_A": 0.16, "largest_change_in_a_distance_under_3.5_A_from_the_start_A": 0.12, "guest's_Bader_charge_e": 0.55}, "notes_on_the_results": {"doubts": ["In r²SCAN and PBEsol and LAK this cell or the clean one lacks the second, refined self-consistent run, so their difference is less sure."]}}], "the_boundary": {"about": "In r²SCAN, for the clean boundary in the periodic bicrystal. A bond joins unlike atoms within 3.23 Å. An atom is disturbed if its neighbours lie, as a root mean square, over a tenth of the shortest bond from their places in either grain.", "lattice_constants_A": [2.983, 2.983, 2.983], "energy_J_m2": 0.633, "excess_volume_A3_per_A2": 0.14, "repeat's_area_A2": 21.8, "the_boundary's_plane_is": "a mirror", "disturbed_atoms_per_nm2": 27.5, "net_bonds_missing_per_nm2": 9.2, "shortest_distances_A": {"bicrystal": {"Al–Al": 2.72, "Al–Ru": 2.53, "Ru–Ru": 2.51}, "bulk": {"Al–Al": 2.98, "Al–Ru": 2.58, "Ru–Ru": 2.98}}}, "structure_at_4.59_guests_per_nm2": {"guest's_place_among_the_atoms_between_counted_from_0": 10, "repeat_in_the_plane_A": [[4.2186, 0.0, 0.0], [0.0, 5.1668, 0.0]], "lower_crystal": {"fills_the_heights_below_A": 4.336, "vectors_A": [[4.2186, 0.0, 0.0], [0.0, 5.1668, 0.0], [-2.1093, 1.7223, 1.2178]], "atoms_A": [["Ru", 1.055, 3.45, 7.381], ["Al", 1.055, 4.312, 9.816]]}, "atoms_between_A": [["Al", 1.055, 2.58, 4.939], ["Ru", 1.055, 0.001, 4.945], ["Al", 3.164, 4.316, 6.171], ["Ru", 3.164, 1.724, 6.165], ["Ru", 1.055, 3.441, 7.367], ["Al", 1.055, 0.859, 7.386], ["Al", 3.164, 2.619, 8.58], ["Ru", 3.164, 0.035, 8.651], ["Al", 1.055, 4.26, 9.755], ["Ru", 1.055, 1.699, 9.842], ["Si", 3.164, 0.899, 10.961], ["Ru", 3.164, 3.473, 11.045], ["Ru", 1.055, 0.097, 12.158], ["Al", 1.055, 2.688, 12.192], ["Ru", 3.164, 1.572, 13.408], ["Al", 3.164, 4.15, 13.5], ["Ru", 1.055, 5.027, 14.731], ["Al", 1.055, 2.414, 14.852], ["Ru", 3.164, 3.33, 15.929], ["Al", 3.164, 0.743, 15.957], ["Al", 1.055, 4.127, 17.209], ["Ru", 1.055, 1.545, 17.204], ["Al", 3.164, 2.43, 18.388], ["Ru", 3.164, 5.008, 18.396], ["Ru", 1.055, 3.271, 19.629], ["Al", 1.055, 0.688, 19.629], ["Al", 3.164, 4.151, 20.834], ["Ru", 3.164, 1.566, 20.839], ["Al", 1.055, 2.42, 22.062], ["Ru", 1.055, 5.006, 22.06]], "upper_crystal": {"fills_the_heights_above_A": 22.667, "vectors_A": [[-4.2186, 0.0, 0.0], [0.0, -5.1668, 0.0], [2.1093, -1.7223, 1.2178]], "atoms_A": [["Ru", 1.055, 1.566, 17.187], ["Al", 1.055, 0.705, 19.622]]}}, "notes_on_the_results": {"doubts": ["In r²SCAN the guest hardly binds to this boundary, if at all, so it wouldn't gather there. Its site lies 2.5 Å from the plane, inside a grain."]}, "run_times": ["r²SCAN relaxation between two leads, in our DFT code (54 atoms): 11 s on one H200.", "r²SCAN relaxation of a bicrystal and its third vector, in our DFT code, 2 runs (88 to 176 atoms): 81 to 103 s each on 32 vCPUs (AMD EPYC).", "r²SCAN relaxation of a bicrystal and its third vector, in our DFT code, 2 runs (88 to 176 atoms): 8 to 10 s each on one H200.", "r²SCAN relaxation between two leads, in our DFT code, 3 runs (54 to 216 atoms): 46 to 169 s each on 32 vCPUs (AMD EPYC, Intel Xeon).", "r²SCAN transmission in our DFT code, 2 runs (156 to 312 atoms): 123 to 139 s each on one H100.", "PBEsol transmission in our DFT code, 2 runs (156 to 312 atoms): 91 to 170 s each on one H100.", "LAK transmission in our DFT code, 2 runs (156 to 312 atoms): 136 to 196 s each on one H100.", "r²SCAN transmission in our DFT code, 2 runs (78 atoms): 172 to 1,038 s each on 32 vCPUs (AMD EPYC, Intel Xeon).", "PBEsol transmission in our DFT code, 2 runs (78 atoms): 388 to 452 s each on 32 vCPUs (Intel Xeon).", "LAK transmission in our DFT code, 2 runs (78 atoms): 343 to 830 s each on 32 vCPUs (Intel Xeon).", "r²SCAN relaxation of a bicrystal and its third vector, in our DFT code, 2 runs (44 atoms): 29 to 44 s each on 16 vCPUs (AMD EPYC)."]}